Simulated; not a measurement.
{"step": "CN* → C* + N*", "face": "PtSi(011)", "about": "Part of a network of reactions for the thermal atomic layer deposition of PtSi on itself. The slab was cut from the crystal at rev-vdW-DF2's lattice (a = 5.657, b = 3.626, c = 5.967 Å), and is 8.2 Å thick, with its lowest 50% of atoms held and Si outermost. In rev-vdW-DF2 it had the lowest surface energy of 37 endings of 9 low-index faces that aren't polar, each in its smallest cell, at chemical potentials midway between those of the film's equilibria with its two neighbouring solids. In rev-vdW-DF2's tests of this slab with Cl, CO and an adatom, a finer k-mesh than the energies' moved an energy of adsorption by up to 0.02 eV (1.4%), and more held layers by 0.11 eV (9.7%), where the percentages are of those energies' mean size.", "method": "Plane-wave PAW DFT in our DFT code. rev-vdW-DF2 made the structures and vibrations, from starts that learned potentials proposed, and r²SCAN+rVV10, optB88-vdW and RPBE are single points on those structures. optB88-vdW is close kin to rev-vdW-DF2, so their agreement shows little, and RPBE has no dispersion, so it binds large fragments too weakly. A star marks what is adsorbed. Each fragment is alone in its cell on a clean face, where a film that grows is crowded and rough. Energies are electronic, with no zero-point energy unless they say so. The slab is Pt48Si48, with its lowest 48 atoms held, in a cell of 1.58 nm² by 22.5 Å, with a dipole correction. Its k-mesh is 2×2 shifted for structures and 2×2 shifted for energies, which are extrapolated from a Gaussian smearing of 0.2 eV. Each energy had a search for lower electronic states. rev-vdW-DF2's also tested for a magnet, and the other methods have spin only where it found one. Wavenumbers are with the slab held still, so by the reduced mass the stretch of a bond to one of its atoms is too low, by up to about half where that atom is much the lighter. Reactants and products are each at their lowest found, and apart, from runs that aren't among those timed here. Atoms count as bonded within 1.22 times the sum of their covalent radii plus 0.1 Å, and hollows of different stacking aren't told apart.", "search": "The learned potential PET-MAD began 18 scans and 40 guesses with the bonds half made, and refined the lowest, which it also tried at 24 other places. Another learned potential climbed from 32 copies of the lowest tops. DFT tried 1 of the lowest paths, and a lower one may exist. Moves between sites and conformers are taken to be faster than the step. One calculator jumped between all these structures, which is the likely cause of any warning on its trajectory's energy.", "known_errors": ["Against 15 barriers of small molecules on Ru, Rh, Ir and NiAl, derived from measurements (three are those of functionals that match molecular beams, one of them RPBE), the mean absolute error was 0.41 eV (46% of the mean size) in rev-vdW-DF2, 0.50 (55%) in r²SCAN+rVV10, 0.35 (39%) in optB88-vdW and 0.16 (18%) in RPBE. On average rev-vdW-DF2 put the 7 from the gas 0.56 eV (77%) too low, the 5 splittings on the surface 0.29 eV (31%) too low and the 3 recombinations 0.28 eV (22%) too high. In rev-vdW-DF2, 29 differences between them of over 0.2 eV (0.87 on average) were 58% off, and 86% had the right sign. So rev-vdW-DF2 missed our pass mark (0.2 eV and 25%, with differences under 50% off and 85% right in sign). RPBE met it. Trends between faces are barely tested. No measured case had a halogen, a precursor or a large ligand, or was on Mo or a silicide.", "A random 162 steps were searched again on PET-MAD alone, about three times as hard and from another seed. In rev-vdW-DF2 its top was over 0.1 eV lower (about 14% of a typical barrier) in 24, and that much higher in 11. Only 10 of the lower ones were converged saddles that lead to the products, and those were at most 0.5 eV lower.", "As a test of the program alone, VASP made r²SCAN+rVV10 single points on the same structures for 1099 steps of smaller fragments without spin. Its barriers differed from our DFT code's by a mean 0.004 eV (0.6% of their mean size), and by at most 0.03."], "outcome": "The top is a saddle that was converged on DFT's forces, with a negative curvature along its mode. DFT relaxations from its two sides gave the structures before and after it. Those could stop at 0.05 eV/Å, so either may be a shelf and no true minimum.", "top_above_the_reactants_eV": {"rev-vdW-DF2": 3.73, "r²SCAN+rVV10": 3.88, "optB88-vdW": 3.58, "RPBE": 4.02, "range": "0.44 eV, 12% of their mean size (0.30 eV without RPBE)"}, "reaction_energy_eV": {"rev-vdW-DF2": 2.64, "r²SCAN+rVV10": 2.57, "optB88-vdW": 2.65, "RPBE": 2.86, "range": "0.29 eV, 11% of their mean size (0.08 eV without RPBE)", "signs": "agree"}, "rates": {"about": "By transition-state theory, at kT/h over the highest in free energy of the top and the two sides, with no tunnelling, diffusion or count of equivalent paths. Where two fragments meet, a constant is per site, and is to be multiplied by both coverages. The adsorbate's atoms vibrate harmonically on a rigid slab, with imaginary modes and those under 50 cm⁻¹ raised to that, which understates the entropy of what is loosely bound.", "°C": [200, 300, 400], "forward": {"rev-vdW-DF2_zero_point_change_to_the_top_eV": -0.05, "rev-vdW-DF2_prefactor_over_the_top_at_300_°C_per_s": "3.7e+11", "log10_rate_constant_per_s": {"rev-vdW-DF2": [-27.6, -20.8, -16.0], "r²SCAN+rVV10": [-29.2, -22.1, -17.1], "optB88-vdW": [-26.0, -19.5, -14.9], "RPBE": [-30.7, -23.4, -18.2], "range": [4.7, 3.9, 3.3], "range_without_RPBE": [3.2, 2.6, 2.2]}}, "backward": {"rev-vdW-DF2_zero_point_change_to_the_top_eV": -0.03, "rev-vdW-DF2_prefactor_over_the_top_at_300_°C_per_s": "5.4e+12", "log10_rate_constant_per_s": {"rev-vdW-DF2": [1.4, 3.4, 4.8], "r²SCAN+rVV10": [-0.9, 1.5, 3.2], "optB88-vdW": [3.0, 4.8, 6.0], "RPBE": [0.6, 2.8, 4.3], "range": [3.9, 3.3, 2.8], "range_without_RPBE": [3.9, 3.3, 2.8]}}}, "in_rev-vdW-DF2": {"apart": {"CN*": "C to 1 Si", "C*": "C to 2 Pt and 2 Si", "N*": "N to 2 Si"}, "along_the_path": {"before": {"eV_against_the_top_on_the_structures_mesh": -1.16, "parting_C1–N2_Å": 1.34, "bonded": "C to 2 Si; N to 2 Si"}, "top": {"eV_against_the_top_on_the_structures_mesh": 0.0, "parting_C1–N2_Å": 2.12, "bonded": "C to 1 Pt and 2 Si; N to 2 Si"}, "after": {"eV_against_the_top_on_the_structures_mesh": -1.29, "parting_C1–N2_Å": 2.95, "bonded": "C to 2 Pt and 2 Si; N to 1 Pt and 2 Si"}}, "at_the_top": {"bonds_to_the_slab_Å": {"C1–Si(s)": [1.85, 1.85], "C1–Pt(s)": [2.21], "N2–Si(s)": [1.74, 1.74]}, "bader_charge_e": -3.0, "bader_charges_e": {"C1": -1.34, "N2": -1.66}, "work_function_eV": {"clean": 5.07, "with_it": 5.19}, "d_band_centre_of_the_bonded_atoms_when_clean_eV": -3.52, "largest_move_of_a_slab_atom_Å": 1.48, "wavenumbers_cm-1": "204i 221 350 419 717 779", "structure_Å": "C1 0.00 0.00 0.84; N2 0.62 -2.02 0.95; Pt(s) -1.02 0.21 -1.10; Si(s) 1.07 1.17 -0.11; Si(s) -1.04 -1.52 1.02; Si(s) 1.35 -2.82 -0.41"}}, "notes_on_the_results": {"doubts": ["N* moves an atom of the slab by 1.58 Å, so it doesn't simply lie on the face as that was cut.", "The top moves an atom of the slab by 1.48 Å, so it doesn't simply lie on the face as that was cut."]}, "run_times": ["a search for a fragment's poses with the learned potential PET-MAD (98 atoms): 133 s on 16 vCPUs (AMD EPYC).", "a search for a step's saddles with the learned potential PET-MAD (98 atoms): 1,485 s on 16 vCPUs (Intel Xeon).", "rev-vdW-DF2 search for a saddle and its ends in our DFT code, with the learned potential PET-MAD choosing the steps (98 atoms): 1,634 s on 16 vCPUs (Intel Xeon).", "rev-vdW-DF2 relaxation of a slab in our DFT code (96 atoms): 43 s on 16 vCPUs (AMD EPYC).", "rev-vdW-DF2 single point on a slab in our DFT code, with a search for lower electronic states, 3 runs (96 to 98 atoms): 43 to 395 s each on 16 vCPUs (AMD EPYC).", "r²SCAN+rVV10 single point on a slab in our DFT code, with a search for lower electronic states, 2 runs (96 to 98 atoms): 113 to 204 s each on 16 vCPUs (AMD EPYC).", "optB88-vdW single point on a slab in our DFT code, with a search for lower electronic states, 2 runs (96 to 98 atoms): 54 to 94 s each on 16 vCPUs (AMD EPYC, Intel Xeon).", "RPBE single point on a slab in our DFT code, with a search for lower electronic states, 2 runs (96 to 98 atoms): 30 to 36 s each on 16 vCPUs (AMD EPYC).", "searches for saddles and their ends with a learned potential, and not DFT (98 atoms): 19 s on one shared H100.", "rev-vdW-DF2 force constants of an adsorbate by finite differences in our DFT code (98 atoms): 320 s on 16 vCPUs (AMD EPYC)."]}